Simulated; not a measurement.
{"formula": "Cs2Co2PaO6", "space_group": "P2_1/m", "property": "Bader charges", "method": {"name": "r²SCAN+U (U = 2.3 eV on Co), with Bader's analysis of the density", "program": "our DFT code", "known_error": "In our tests on over 100 crystals, our DFT code's and VASP's mean charges of an element differed by 0.01 e in the median, and by about 0.3 e at most, in perchlorates, where our DFT code's match a calculation with all the electrons."}, "notes": ["Sites are numbered by element in the order of the structure's list, and are given only where an element's atoms differ by 0.05 e or more.", "A Bader charge is not an oxidation state: in a salt it's usually smaller, and in an alloy it also counts how the atoms share the space.", "Our own script averages the atoms' charges, and gives any maximum of the density on a bond between two like atoms of a non-metal or metalloid to those atoms.", "The values leave out spin–orbit coupling.", "The remaining notes are on the crystal's structure and ground state.", "Few compounds of Pa have been made, so a missing competing phase is likelier than usual.", "In our tests on oxides, the gap in r²SCAN with a U missed measured ones by 0.5 eV on average, and was about as often too wide as too narrow.", "r²SCAN+U can choose the wrong magnetic order, or give one to a crystal that really has none.", "With a U, an order of the d orbitals can distort a crystal far more than it really does."], "structure": {"cell": {"a": 7.311, "b": 6.125, "c": 9.542, "beta": 101.76}, "sites": [["Cs", "2e", 0.171, 0.25, 0.0354], ["Cs", "2e", 0.3208, 0.25, 0.4598], ["Co", "2e", 0.5595, 0.25, 0.8444], ["Co", "2e", 0.9393, 0.25, 0.6466], ["Pa", "2e", 0.7533, 0.25, 0.2511], ["O", "2e", 0.719, 0.25, 0.0107], ["O", "2e", 0.766, 0.25, 0.4781], ["O", "4f", 0.0437, 0.5029, 0.7415], ["O", "4f", 0.4761, 0.5013, 0.7649]], "relaxed_in": "r²SCAN+U (U = 2.3 eV on Co)", "starting_structure": "a calculated one from the Alexandria database"}, "values": {"mean_charges_e": {"Cs": 0.85, "Co": 1.36, "Pa": 2.98, "O": -1.23}, "charges_of_unlike_sites_e": {"Co1": 1.48, "Co2": 1.23, "O1": -1.2, "O2": -1.27, "O3": -1.26, "O4": -1.2}, "mean_basin_volumes_Å3": {"Cs": 32.7, "Co": 14.2, "Pa": 15.9, "O": 16.6}}, "ground_state": {"method": "r²SCAN+U", "program": "our DFT code", "energy_above_hull_meV_per_atom": 79, "magnetic_order": "ferrimagnetic"}, "notes_on_the_results": {"notes": ["The remaining notes are on the crystal's structure and ground state.", "The crystal's relaxation began in space group R-3m with 11 atoms in the primitive cell, and didn't keep that symmetry."]}, "run_times": {"this_property": ["Our DFT code, r²SCAN+U single point with Bader charges (22 atoms, 90 k-points, spin-polarised): 1.9 min on 16 vCPUs (Intel Xeon)."]}}